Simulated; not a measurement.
{"formula": "K2WCl4F2", "space_group": "C2/m", "property": "effective masses", "method": {"name": "r²SCAN+U+rVV10 without spin–orbit coupling or phonons, as the bare bands' conductivity masses, averaged over each edge's carriers at 300 K", "program": "The DFT code and BoltzTraP2 26.3.1"}, "notes": ["A carrier's mass is the harmonic mean over directions.", "The distance to the next band is the least at one k-point, among the states within 0.1 eV of the edge.", "The masses are averaged over magnetic domains.", "Spin–orbit coupling on its heavy atoms can change the masses markedly.", "The moments are held in their order, which a real crystal may have lost at 300 K. Another order, even of nearly the same energy, can halve or double a heavy mass.", "Values are capped at 50 mₑ. A heavier mass is only rough, and the interpolation's noise can make it far too light.", "These masses can depend strongly on the U, and with the same U two codes differed by a quarter in one of our tests. Real carriers in such a crystal may hop as small polarons, which are left out.", "The remaining notes are on the crystal's structure and ground state.", "The magnetic orders were compared without spin–orbit coupling, which is strong on W, and can change which is lowest.", "r²SCAN+U+rVV10 can choose the wrong magnetic order, or give one to a crystal that really has none."], "caution": "Some of these results are doubtful; see the notes after them.", "structure": {"cell": {"a": 10.83, "b": 6.92, "c": 5.423, "beta": 101.07}, "sites": [["K", "4i", 0.3334, 0, 0.6814], ["W", "2a", 0, 0, 0], ["Cl", "8j", 0.1005, 0.2491, 0.7981], ["F", "4i", 0.1432, 0, 0.2773]], "relaxed_in": "r²SCAN+U+rVV10 (U = 3 eV on W)", "starting_structure": "a calculated one from the Alexandria database"}, "values": {"electron_mass_mₑ": 23, "electron_masses_by_direction_mₑ": {"along a": 11, "along b": 26, "normal to the ab plane": "over 50"}, "electron_density_of_states_mass_mₑ": 14, "effective_density_of_conduction_states_at_300_K_per_cm3": 1.4e+21, "distance_to_the_next_conduction_band_of_its_spin_eV": 0.96, "hole_mass_mₑ": 8.8, "hole_masses_by_direction_mₑ": {"at 4° from the normal to the bc plane": 4.4, "along b": 11, "at 4° from c": 38}, "hole_density_of_states_mass_mₑ": 7.7, "effective_density_of_valence_states_at_300_K_per_cm3": 5.4e+20, "distance_to_the_next_valence_band_of_its_spin_eV": 0.56}, "ground_state": {"method": "r²SCAN+U+rVV10", "program": "dft", "energy_above_hull_meV_per_atom": 0, "magnetic_order": "antiferromagnetic"}, "notes_on_the_results": {"notes": ["Electrons: 11.1 mₑ along a, 26.5 along b and 240 normal to the ab plane, with a harmonic mean of 22.7. Their density-of-states mass, with all bands and valleys, is 14.4 mₑ. At the edge's own wavevector, the next band of its spin lies 1.00 eV higher. Among the states within 0.1 eV of the edge, that vertical distance falls to about 0.96 eV.", "The magnetic cell is twice as large as the crystal's primitive cell. That folds the bands, so the next band can be the same one, brought from another wavevector.", "The remaining notes are on the crystal's structure and ground state.", "The gap in r²SCAN+U+rVV10 may be too narrow, but a U on Mo or W can also open a gap in a crystal that is really a metal."], "on_the_method": {"known_error": "We have no test on magnets or on bands as narrow as its electrons' and holes', whose masses depend strongly on the functional and the U, and whose real carriers often hop as small polarons."}}, "run_times": {"this_property": ["r²SCAN+U+rVV10 single point with band energies, 4 runs (18 atoms, 112 k-points, spin-polarised): from 22 s (bands at 76 k-points) to 84 s (bands at 320 k-points) on 16 vCPUs, summing to 3.6 min.", "BoltzTraP2, band interpolation and Boltzmann transport (18 atoms, 4 bands, 338 irreducible k-points): 4 s on 4 vCPUs (AMD EPYC).", "Together these used 58 vCPU-minutes."]}}